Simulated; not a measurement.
{"property": "capture of carriers at a defect's level", "host": "4H-SiC", "formula": "SiC", "space_group": "P6_3mc", "defect": "O on a site of C next to an interstitial H", "symbol": "O_C–H_i", "level": "(0/-1)", "lies_on": "the quasi-cubic site of C", "series": ["Capture at the levels of O_C–H_i in 4H-SiC", "Capture at the (0/-1) level of O_C in 4H-SiC, alone and with a neighbouring defect", "Capture at the (0/-1) level of H_i in 4H-SiC, alone and with a neighbouring defect"], "method": "Every value is calculated by DFT, and not measured, in our plane-wave PAW DFT code. Each is under its method's name: the screened hybrid HSE06; DD-r²SCAN, which is r²SCAN with a share of 1/ε∞ = 0.151 of unscreened exact exchange; the middle-range hybrid HISS; or plain r²SCAN, whose gap is too narrow. The cell has 160 sites, on r²SCAN's lattice, with a shifted 2×2×2 k-mesh and smooth cutoffs centred on 510 eV (HSE06 and HISS) and 540 eV (DD-r²SCAN and r²SCAN). Each charge's start came from a search of many sites, shapes and spins in r²SCAN and HSE06, on an earlier build. HSE06 relaxed those starts. To find two states that a downhill path joins, one charge's structure is then given the other charge and relaxed. Each method relaxed both states at those spins, and followed each along the line through the minima, with closed shells kept unpolarised. Lower electronic states were searched for at both minima's structures, and not at the other points. The points take a looser SCF tolerance than the default, which moved a test's energy by under 0.2 meV. Where the carrier leaves its orbital on the defect, the difference of the two curves is extended as a straight line. Levels have Kumagai and Oba's correction (Phys. Rev. B 89, 195205), and count from that method's own band edges. The ions beyond the cell are added, as a second vibration that a point charge displaces, to the relaxation energies, Huang–Rhys factors, light, barriers and cross-sections. Cross-sections follow Alkauskas, Yan and Van de Walle (Phys. Rev. B 90, 075202), on each method's anharmonic curves. All take HSE06's electron–phonon coupling with the bands within 26 meV of the edge, uncorrected for the cell's charge, and a point charge's Sommerfeld factor at HSE06's harmonic mean mass. That analysis is by our own code. There is no spin–orbit coupling, dispersion term, vibrational entropy or narrowing of the gap by vibrations.", "lab_check": {"result": "This kind missed most of the marks that were set before it was compared with measurements. Only its levels passed. The figures are HSE06's, mostly for Si, Ge and GaN, and no gate oxide or silicon nitride was checked.", "levels": "Passed in HSE06 and DD-r²SCAN, and missed in the other two. 55 of 57 were found, and missed by 0.13 eV on average (10% of the gap), and by up to 0.67. DD-r²SCAN's missed by 0.13, HISS's by 0.18 and r²SCAN's by 0.28. Differences within a host missed by 0.14 eV, which is 90% of their mean size, though those over 0.2 eV had the right sign in 93% of pairs. The only three in oxides (Ga₂O₃ and ZnO) were all about 0.4 eV too shallow (34 to 71% of their depth). HSE06's gaps of GaN and AlN are 8% too narrow, and the other hybrids' 5 to 16% too wide. Oxides' gaps may be further off.", "relaxation_energies": "Missed. 20 were too large by 0.17 eV on average (53% of the measured mean), as an offset and not a factor, and the other hybrids' were larger still. In GaN about 0.07 eV of that comes from how the measured ones are defined. Changes within a host were good to 28%, and those over 0.1 eV had the right sign in 96% of pairs. Ten phonon energies were 37% too low, largely as they leave out the ions beyond the cell.", "light": "Missed. All 16 energies were too low, by 0.45 eV on average (17%; DD-r²SCAN's missed by 12% and HISS's by 11%) and by up to 1.3 in ZnO, though changes over 0.2 eV within a host all had the right sign. Ten widths in GaN were within 11% on average, but their order was unreliable.", "cross_sections": "Missed badly. 30 of 44 got a value. The 16 that release under three times their relaxation energy were off by a median factor of 10, and by up to 10⁵. The other 14 were off by a median factor of about 6,000, and by up to 10¹⁰ or more, nearly all too low, as were all 7 at attractive centres.", "barriers": "Missed. The cross-sections' own had a value for only 11, which missed by 0.02 eV on average, or as much as their size. Of the 16 classical barriers on the curves, 8 were under 0.1 eV, and the rest were 0.12 to 2.3 eV. So a high barrier or a small cross-section here doesn't show that the real capture is slow."}, "known_error": "A random sample, of 69 levels of 25 defects, was repeated in HSE06 in a cell about twice as large, at one k-point. In gaps over 2 eV the levels moved by 0.3% of the gap on average, the relaxation energies by 1.5% of their mean and the barriers by 5% of theirs. In narrower gaps those were 1.3%, 7% and 27%, the last mostly in a few cases. Cross-sections typically moved under twofold, but at worst by over 10⁵ (in Ge). By the later, fuller set of those repeats, about one in nine distances between the minima, and one in seven Huang–Rhys factors, moved by 10% or more. Searching 26 crossings in all coordinates changed their barriers by about 20% of their mean, and lowered 5 by over 0.1 eV. In a small cell, VASP's HSE06 repeated 172 sums of the two relaxation energies to 0.3% of their mean in the wider gaps, and to 0.5% in the narrower. In one more it ended in another electronic state, and was 55% higher. A barrier that rests on an extended curve is rough. Searching 61 defects again, with three times the random moves, found a lower state at 7 of their 183 stable charges (4%).", "definitions": "Q is the mass-weighted distance along the straight line from the higher charge's minimum (x = 0) to the lower's (x = 1). A charge's relaxation energy is its energy at the other's structure above its own minimum. Its phonon energy is from the cell's curvature along Q about that minimum, and its Huang–Rhys factor counts the phonons in its relaxation. A barrier on the curves is the least classical energy at which the two states meet, with the carrier at its band's edge. Tunnelling or a crossing off the line can make a real activation energy far lower, and a repulsive centre's field adds to it. Marcus's is (released − λ)²/4λ, for the mean relaxation energy λ, where the two are within twofold. A capture is inverted if it releases more than the final charge's relaxation energy. Light's energies are vertical ones, between the level and that band's edge. They're given where they lie in the gap and both charges keep the carrier on the defect, and don't show that it glows. A width is at half height, for a Gaussian. It takes one vibration along the line for all those in the cell, and so is narrower than they would give wherever soft and stiff ones both take part. A cross-section is for direct capture by many phonons alone, into one final structure, and is the coefficient over √(3kT/m), with the density-of-states mass. It leaves out capture through excited or hydrogen-like states, other vibrations, Auger capture and light, so a real one can be far larger. The carrier is taken to be in its band, though many oxides trap holes by themselves. A host's atom between the sites, with an empty site beside it, has sometimes just swung aside by about 1 Å, with its bonds whole. A small v is a vacancy.", "notes_with_values_in_HSE06_unless_they_name_another_method": ["Some of these results are doubtful; see the notes after them."], "band_gap_eV": {"HSE06": 3.14, "DD-r²SCAN": 3.5, "HISS": 3.68, "r²SCAN": 2.61}, "level_above_valence_band_eV": {"HSE06": 2.89, "DD-r²SCAN": 3.17, "HISS": 3.42, "r²SCAN": 2.61}, "distance_between_the_minima_u½Å": {"HSE06": 4.38, "DD-r²SCAN": 5.47, "HISS": 5.63, "r²SCAN": 5.32}, "longest_move_of_an_atom_Å": {"HSE06": 0.67, "DD-r²SCAN": 0.95, "HISS": 0.98, "r²SCAN": 0.91}, "part_of_each_relaxation_energy_from_ions_beyond_the_cell_eV": 0.09, "states": [{"charge": 0, "net_spin_μB": 1, "structure_in_HSE06": "One H lies between the sites, with 2 Si at 1.58 to 1.68 Å. One O lies 0.57 Å from a 4-fold site of C, with 3 Si at 1.74 to 2.01 Å and 1 H at 2.09 Å. Those two atoms are 2.09 Å apart.", "relaxation_energy_eV": {"HSE06": 1.46, "DD-r²SCAN": 1.58, "HISS": 1.76, "r²SCAN": 1.46}, "phonon_energy_meV": {"HSE06": 40, "DD-r²SCAN": 50, "HISS": 52, "r²SCAN": 48}, "Huang_Rhys_factor": {"HSE06": 35.0, "DD-r²SCAN": 31.0, "HISS": 33.0, "r²SCAN": 29.0}}, {"charge": -1, "net_spin_μB": 0, "structure_in_HSE06": "One H lies between the sites, with 2 Si at 1.62 to 1.64 Å. One O lies 0.80 Å from a 4-fold site of C, with 2 Si at 1.62 to 1.69 Å. Those two atoms are 2.13 Å apart.", "relaxation_is_a_rough_one_from_an_extended_curve_in": "HSE06 and r²SCAN", "relaxation_energy_eV": {"HSE06": 0.8, "DD-r²SCAN": 0.74, "HISS": 0.77, "r²SCAN": 1.06}, "phonon_energy_meV": {"HSE06": 36, "DD-r²SCAN": 52, "HISS": 54, "r²SCAN": 49}, "Huang_Rhys_factor": {"HSE06": 20.0, "DD-r²SCAN": 13.0, "HISS": 13.0, "r²SCAN": 20.0}}], "electron_capture": {"reaction": "O_C–H_i(0) + e⁻ → O_C–H_i(-1)", "centre": "neutral", "energy_released_eV": {"HSE06": 0.25, "DD-r²SCAN": 0.33, "HISS": 0.26, "r²SCAN": 0.0}, "Marcus's_barrier_eV": {"HSE06": 0.17, "r²SCAN": 0.32}, "absorbed_light_that_frees_the_carrier_eV": {"HSE06": 1.71, "DD-r²SCAN": 1.91, "HISS": 2.02, "r²SCAN": 1.46}, "direct_multiphonon_cross_section_at_300_K_cm²": {"HSE06": 6.7e-18}, "in_HSE06": {"coupling_eV_per_u½Å": 0.084, "coupling_taken_at": "O_C–H_i(-1)", "Sommerfeld_factor_at_300_K": 1.0, "coefficient_at_300_K_cm³_per_s": 1.3e-10, "cross_section_cm²": {"150 K": 1.2e-21, "450 K": 1.3e-16}, "its_activation_energy_near_300_K_eV": 0.23}}, "hole_capture": {"reaction": "O_C–H_i(-1) + h⁺ → O_C–H_i(0)", "centre": "attractive", "energy_released_eV": {"HSE06": 2.89, "DD-r²SCAN": 3.17, "HISS": 3.42, "r²SCAN": 2.61}, "barrier_rests_on_an_extended_curve_in": "HSE06, DD-r²SCAN and r²SCAN", "barrier_on_the_curves_eV": {"HSE06": "0.7 to 1.0, by where the extension begins", "DD-r²SCAN": "1.6 to 2.5, by where the extension begins", "HISS": "not found, as too few points count"}, "Marcus's_barrier_eV": {"HSE06": 0.69, "r²SCAN": 0.36}, "emitted_light_eV": {"HSE06": 1.43, "DD-r²SCAN": 1.59, "HISS": 1.66, "r²SCAN": 1.15}, "its_width_at_0_K_eV": {"HSE06": 0.48, "DD-r²SCAN": 0.43, "HISS": 0.44, "r²SCAN": 0.42}, "no_cross_section": "The curves give none."}, "agreement_between_methods": {"the_level_lies": {"in the gap's upper half": "HSE06, DD-r²SCAN and HISS", "outside the gap": "r²SCAN"}, "the_electron's_capture_is": {"not inverted": "HSE06, DD-r²SCAN, HISS and r²SCAN"}, "the_hole's_capture_is": {"inverted": "HSE06, DD-r²SCAN, HISS and r²SCAN"}, "range_of_λ_among_the_hybrids_as_percent_of_its_mean": 11}, "atoms_in_HSE06": {"orbital_that_takes_the_carrier": "By Löwdin's projections at x = 0.5 and one k-point, which can make like atoms differ, it has 24% on Si2 (mostly p), 20% on Si3 (mostly p) and 8% on O1 (mostly p), and 9% on the half of the atoms that is furthest from the defect.", "bonds_and_near_distances_that_change_most_Å_from_0_to_-1": ["Si3–O1 1.742 → 2.374", "Si1–O1 2.008 → 1.694", "Si3–C5 1.850 → 2.007", "Si2–C3 1.869 → 2.008", "Si4–O1 1.751 → 1.624", "Si2–C7 1.895 → 1.963"], "columns": "atom | place at x = 0, in Å from the defect's middle | move to x = 1, in Å | moments at x = 0 and 1, in μB | Bader charges likewise", "nearest_atoms": ["O1 | 0.18 0.84 -0.59 | 0.21 -0.57 -0.28 | 0.06 0.00 | -1.73 -1.71", "H1 | -0.18 -0.84 0.59 | 0.03 -0.10 0.19 | 0.03 0.00 | -0.75 -0.77", "Si1 | 1.35 -0.49 0.34 | 0.00 -0.02 -0.07 | 0.03 0.00 | 2.87 2.96", "Si2 | -1.81 -0.55 0.39 | 0.23 0.27 0.05 | 0.29 0.00 | 2.42 2.31", "Si3 | -0.11 2.33 0.26 | -0.23 -0.21 0.16 | 0.03 0.00 | 2.94 2.04", "Si4 | -0.11 0.53 -2.29 | 0.07 -0.11 -0.15 | 0.03 0.00 | 2.94 3.00", "Si5 | -0.16 -3.09 0.30 | -0.01 0.06 -0.01 | 0.02 0.00 | 2.85 2.84", "C1 | -1.74 -0.43 2.25 | 0.00 0.03 0.05 | 0.01 0.00 | -2.86 -2.86", "C2 | 1.41 -0.41 2.22 | -0.01 0.03 -0.02 | 0.01 0.00 | -2.84 -2.81", "C3 | -1.74 -2.28 -0.34 | 0.04 0.15 -0.01 | 0.02 0.00 | -2.88 -2.79", "C4 | 1.42 -2.24 -0.35 | 0.01 -0.02 -0.02 | 0.01 0.00 | -2.85 -2.87", "C5 | 1.42 3.18 -0.34 | -0.12 -0.15 0.03 | 0.00 0.00 | -2.87 -2.78", "C6 | -0.14 2.22 2.15 | -0.02 0.07 0.15 | 0.01 0.00 | -2.85 -2.88", "C7 | -3.26 0.45 -0.32 | 0.04 0.03 0.00 | 0.05 0.00 | -2.89 -2.84"]}, "curves_in_HSE06": {"columns": "x | Q in u½Å | the cell's energy in eV above its own minimum, of O_C–H_i(0) | of O_C–H_i(-1). Brackets mark a point that the curve leaves out, as one charge's electrons are changing their state there or before it, and a dash one that wasn't obtained.", "points": ["-0.60 | -2.63 | 2.645 | (3.203)", "-0.47 | -2.07 | 1.436 | (2.018)", "-0.33 | -1.46 | 0.620 | (1.216)", "-0.25 | -1.09 | 0.313 | (0.910)", "0.00 | 0.00 | 0.000 | (0.552)", "0.17 | 0.73 | 0.074 | (0.539)", "0.33 | 1.46 | 0.215 | 0.525", "0.50 | 2.19 | 0.374 | 0.424", "0.67 | 2.92 | 0.587 | 0.247", "0.83 | 3.65 | 0.909 | 0.075", "1.00 | 4.38 | 1.369 | 0.000", "1.24 | 5.42 | (2.232) | 0.200", "1.40 | 6.15 | (2.906) | 0.620", "1.59 | 6.97 | – | 1.417", "1.78 | 7.80 | – | 2.619"]}, "host_crystal": {"primitive_cell_Å": ["3.0779 0.0000 0.0000", "-1.5390 2.6655 0.0000", "0.0000 0.0000 10.0772"], "supercell_matrix": [[0, 4, 0], [2, -1, -1], [-5, -2, 0]], "nearest_image_Å": 12.3, "means_over_directions_in_r²SCAN": {"optical_permittivity": 6.64, "static_permittivity": 10.0, "mean_longitudinal_optical_phonon_meV": 121}, "masses_of_one_band_and_valley_in_HSE06": {"electron": {"density_of_states": 0.35, "harmonic_mean": 0.34}, "hole": {"density_of_states": 1.6, "harmonic_mean": 0.68}}}, "notes_on_the_results": {"notes_with_values_in_HSE06_unless_they_name_another_method": ["This O_C–H_i(0) lies 0.04 eV above the lowest that was found at that charge. The level between the two charges' lowest states is at 2.93 eV from the valence band's edge.", "At the other charge's structure O_C–H_i(-1) has a lower electronic state than the one whose values are given: by 0.08 eV in DD-r²SCAN (net spin 0.5 μB) and 0.06 eV in HISS (net spin 0.5 μB).", "In HSE06 and DD-r²SCAN the range of the hole's barrier includes an extension from a point at which two orbitals seem to mix, which tends to be too high.", "In HSE06 and r²SCAN an atom moves by over 0.6 Å, so one straight vibration describes the change only roughly.", "In DD-r²SCAN, HISS and r²SCAN an atom ended over 0.25 Å from its start, so the values are for another structure than HSE06's.", "In DD-r²SCAN the relaxation energy of O_C–H_i(-1) is from a calculated point that the curves leave out, where the carrier has partly spread. The extended curve passes above it, at 1.04 eV, since the spreading lowers that point and the extension can overshoot.", "In DD-r²SCAN and HISS a curve has a hump between the minima, so the straight line is a poor path, and its barriers, phonon energies and cross-sections may be far off.", "In HISS the relaxation energy of O_C–H_i(-1) is from a calculated point that the curves leave out, where the carrier has partly spread. The extended curve passes above it, at 1.32 eV, since the spreading lowers that point and the extension can overshoot.", "In r²SCAN the level lies outside the gap, so one of the two charges would give up its carrier to a band."]}, "run_times": ["HSE06 relaxation and search for lower electronic states in our DFT code, 3 runs (161 atoms): 31 to 39 s each on one H100.", "HSE06 in our DFT code: both charges' relaxations, the points of both curves, and the searches for lower electronic states (161 atoms): 231 s on one H100.", "HSE06 relaxation of the perfect supercell, and band edges in the primitive cell, in our DFT code (160 atoms): 17 s on one H200.", "HSE06 electron–phonon couplings with the band edges in our DFT code (161 atoms): 161 s on one H100.", "DD-r²SCAN in our DFT code: both charges' relaxations, the points of both curves, and the searches for lower electronic states (161 atoms): 393 s on one H100.", "DD-r²SCAN relaxation of the perfect supercell, and band edges in the primitive cell, in our DFT code (160 atoms): 22 s on one H200.", "HISS in our DFT code: both charges' relaxations, the points of both curves, and the searches for lower electronic states (161 atoms): 350 s on one H100.", "HISS relaxation of the perfect supercell, and band edges in the primitive cell, in our DFT code (160 atoms): 24 s on one H200.", "r²SCAN in our DFT code: both charges' relaxations, the points of both curves, and the searches for lower electronic states (161 atoms): 1,628 s on 32 vCPUs (AMD EPYC 9755).", "r²SCAN relaxation of the perfect supercell, and band edges in the primitive cell, in our DFT code (160 atoms): 27 s on 32 vCPUs (AMD EPYC)."]}